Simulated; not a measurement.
{"material": "HfC on c-BN(001)", "family": "contacts to nitride semiconductors", "design": {"semiconductor": "c-BN", "face": "(001)", "contact": "HfC"}, "name": "HfC on c-BN(001)", "semiconductor": "c-BN", "semiconductor_face": "(001)", "contact": "HfC", "contact_structure": "rock salt", "contact_space_group": "Fm-3m", "spin": "none, so any magnetic order is left out", "terminating_element": null, "segregated_element": null, "method": "Periodic cells of alternating semiconductor and contact, each with two interfaces and its own orientation of the contact, which takes the strain. The learned potential PET-MAD chose each cell's endings and arrangement. Our DFT code then relaxed all but the semiconductor's middle in r²SCAN (PAW, 480 eV). A barrier joins r²SCAN's Fermi level to the bulk's HSE06 band edges through the electrostatic potential in that middle, with spin–orbit coupling in the valence edge. It and the interface energy are means of the cell's two interfaces. The interface energy is against the bulk semiconductor and the strained contact, whose strain energy is the learned potential's, at the chemical potentials given, which are in the middle of any range that is left free, and against the pure element for any added atoms. That with no reservoir has each cell at the potentials that favour it least, of those that the two crystals allow. A relaxation has settled once its forces are under 0.12 eV/Å and the next step promises under 0.03 eV, or once they are under 0.35 eV/Å and two steps have gained under 0.03 eV.", "check_against_measurements": {"summary": "This method failed its comparison with measurements on such contacts. Against published electron barriers of 13 contacts on GaN and AlN, it was 1.16 eV off (root mean square), though studies of n-type and p-type layers differ by more than that among themselves. Within one study, the difference between two contacts was 1.00 eV off, which is worse than the 0.42 eV of predicting none. AlGaN₂, BN, most compounds and interface energies are unchecked. That comparison came before the search was made to favour stoichiometric faces, and a rerun of most of its cases was still worse than predicting none. The calculated gaps of GaN and AlN are 3.15 and 5.61 eV, against a measured 3.43 (Liu et al., MRS Proceedings) and 6.02 (Physical Review B 82, 075208, 2010). So these values are this method's, and aren't known to be a real contact's.", "properties": {}}, "notes": ["with one cell, the barrier is that of the arrangement found, and another search could give a different one", "every interface is clean and at 0 K; the search lets the outer 3 to 4 Å of each crystal mix, which for a reactive metal can take up most or all of the contact, as that may be only 11 Å thick", "the search is short and can miss the lowest arrangement, and the barriers have no image lowering or band bending", "the k-mesh is shifted to leave out the zone's centre, so states at a band's very edge aren't sampled; a negative barrier means that the Fermi level lies in the band, and its size is rough", "VASP supplied the band edges' small steps from the k-mesh to the true extrema, and the spin–orbit shift", "in choosing the cells, any more or less N than a stoichiometric face has was priced at whichever end of the semiconductor's range of chemical potentials favours it least"], "electron_barrier_eV": 3.0, "hole_barrier_eV": 2.78, "hse06_band_gap_eV": 5.78, "interface_energy_J_per_m2": 4.74, "interface_energy_with_no_reservoir_J_per_m2": 4.94, "values_are": "means over the cells", "cells_without_a_result": 0, "barrier_standard_error_eV": 0.82, "barrier_standard_error_is": "from the difference between a cell's two interfaces", "chemical_potentials_against_the_elements_eV": {"B": -1.32, "N": -1.32, "Hf": -1.14, "C": -1.14}, "cells": [{"contact_face": "(100)", "contact_strains_percent": [-1.5, -1.5], "area_angstrom2": 52.2, "formula": "C30B72Hf30N71", "electron_barrier_eV": 3.0, "hole_barrier_eV": 2.78, "interface_energy_J_per_m2": 4.74, "rough_electron_barriers_at_the_semiconductors_upper_and_lower_faces_from_the_field_in_its_middle_eV": [3.82, 2.18], "k_mesh": [4, 4, 1], "largest_force_eV_per_angstrom": 0.267, "relaxation_settled": true, "thickest_mixed_layer_angstrom": 0.0, "contact_atoms": 60, "contact_atoms_over_3.6_angstrom_from_the_semiconductors": 40, "structure_from_the_learned_potential": {"lattice_angstrom": [[5.11, 5.11, 0.0], [-5.11, 5.11, 0.0], [2.937, 0.777, 30.894]], "species": ["C", "C", "C", "C", "Hf", "Hf", "Hf", "C", "Hf", "Hf", "Hf", "Hf", "Hf", "C", "C", "Hf", "C", "C", "C", "Hf", "B", "B", "B", "B", "N", "N", "N", "N", "N", "N", "N", "B", "B", "B", "B", "B", "B", "B", "B", "N", "N", "N", "N", "N", "N", "N", "N", "B", "B", "B", "B", "B", "B", "B", "B", "N", "N", "N", "N", "N", "N", "N", "N", "B", "B", "B", "B", "B", "B", "B", "B", "N", "N", "N", "N", "N", "N", "N", "N", "B", "B", "B", "B", "B", "B", "B", "B", "N", "N", "N", "N", "N", "N", "N", "N", "B", "B", "B", "B", "B", "B", "B", "B", "N", "N", "N", "N", "N", "N", "N", "N", "B", "B", "B", "B", "B", "B", "B", "B", "N", "N", "N", "N", "N", "N", "N", "N", "B", "B", "B", "B", "B", "B", "B", "B", "N", "N", "N", "N", "N", "N", "N", "N", "B", "B", "B", "B", "B", "B", "B", "B", "N", "N", "N", "N", "N", "N", "N", "N", "B", "B", "B", "B", "Hf", "C", "Hf", "C", "C", "Hf", "C", "C", "Hf", "Hf", "Hf", "C", "Hf", "Hf", "C", "Hf", "C", "C", "Hf", "C", "C", "C", "C", "C", "C", "Hf", "Hf", "Hf", "Hf", "Hf", "C", "C", "C", "C", "C", "Hf", "Hf", "Hf", "Hf", "Hf"], "cartesian_positions_angstrom": [[-1.313, 1.511, -11.008], [0.75, 7.644, -10.97], [-3.342, 5.612, -10.984], [2.79, 3.553, -10.969], [-2.353, 3.56, -11.048], [0.744, 2.548, -11.052], [-1.243, 6.641, -11.031], [-0.27, 4.577, -10.945], [-0.263, 9.66, -11.027], [1.739, 5.61, -11.029], [-1.379, 1.569, -8.88], [-3.259, 5.569, -8.826], [2.781, 3.516, -8.752], [-1.257, 6.655, -8.709], [-2.342, 3.572, -8.684], [-0.296, 4.555, -8.686], [-0.254, 9.775, -8.642], [0.727, 2.511, -8.605], [1.784, 5.527, -8.566], [0.796, 7.684, -8.216], [-1.336, 6.467, -7.182], [-0.054, 10.12, -7.172], [0.193, 2.52, -7.164], [2.347, 5.306, -7.122], [2.569, 3.966, -6.419], [-0.028, 1.235, -6.394], [-0.034, 3.732, -6.355], [-0.102, 6.419, -6.34], [-2.486, 6.253, -6.298], [2.516, 6.487, -6.292], [0.09, 8.969, -6.293], [1.317, 3.855, -5.488], [-3.75, 6.362, -5.474], [1.208, 6.433, -5.48], [3.787, 3.834, -5.46], [3.779, 6.416, -5.426], [-1.273, 6.351, -5.34], [-0.978, 3.81, -5.263], [1.007, 8.956, -5.198], [1.303, 2.552, -4.559], [1.266, 5.13, -4.549], [-1.294, 2.566, -4.53], [-3.806, 5.109, -4.513], [3.829, 5.124, -4.526], [1.262, 7.686, -4.511], [-1.303, 7.669, -4.513], [-1.266, 5.062, -4.504], [5.08, 5.122, -3.585], [0.037, 2.548, -3.603], [-2.566, 2.562, -3.596], [-2.545, 5.097, -3.59], [2.555, 2.562, -3.604], [2.546, 5.115, -3.617], [0.031, 5.105, -3.589], [-0.035, 7.667, -3.578], [0.0, 1.278, -2.71], [0.0, 3.832, -2.71], [-2.555, 3.832, -2.71], [-2.555, 6.387, -2.71], [2.555, 3.832, -2.71], [2.555, 6.387, -2.71], [0.0, 6.387, -2.71], [0.0, 8.942, -2.71], [-3.832, 3.832, -1.807], [1.278, 1.278, -1.807], [3.832, 6.387, -1.807], [-1.278, 3.832, -1.807], [-1.278, 6.387, -1.807], [3.832, 3.832, -1.807], [1.278, 3.832, -1.807], [1.278, 6.387, -1.807], [-3.832, 5.11, -0.903], [1.278, 2.555, -0.903], [-1.278, 2.555, -0.903], [-1.278, 5.11, -0.903], [-1.278, 7.665, -0.903], [3.832, 5.11, -0.903], [1.278, 5.11, -0.903], [1.278, 7.665, -0.903], [-2.555, 2.555, 0.0], [-2.555, 5.11, 0.0], [5.11, 5.11, 0.0], [0.0, 2.555, 0.0], [0.0, 5.11, 0.0], [0.0, 7.665, 0.0], [2.555, 2.555, 0.0], [2.555, 5.11, 0.0], [-2.555, 3.832, 0.903], [-2.555, 6.387, 0.903], [0.0, 1.278, 0.903], [0.0, 3.832, 0.903], [0.0, 6.387, 0.903], [0.0, 8.942, 0.903], [2.555, 3.832, 0.903], [2.555, 6.387, 0.903], [3.832, 6.387, 1.807], [-1.278, 3.832, 1.807], [-3.832, 3.832, 1.807], [1.278, 1.278, 1.807], [1.278, 3.832, 1.807], [1.278, 6.387, 1.807], [-1.278, 6.387, 1.807], [3.832, 3.832, 1.807], [-1.278, 2.555, 2.71], [-1.278, 5.11, 2.71], [-3.832, 5.11, 2.71], [1.278, 2.555, 2.71], [1.278, 5.11, 2.71], [1.278, 7.665, 2.71], [-1.278, 7.665, 2.71], [3.832, 5.11, 2.71], [5.105, 5.114, 3.605], [-0.004, 2.55, 3.616], [2.56, 7.672, 3.61], [-2.549, 5.116, 3.61], [2.56, 2.546, 3.614], [2.556, 5.108, 3.608], [0.002, 5.107, 3.61], [-0.002, 7.668, 3.609], [0.003, 6.383, 4.501], [-0.007, 8.959, 4.497], [2.561, 6.386, 4.503], [-2.536, 3.85, 4.507], [2.557, 3.82, 4.505], [-0.007, 3.823, 4.51], [-2.547, 6.385, 4.52], [-0.014, 1.272, 4.52], [-3.83, 3.87, 5.367], [1.281, 6.389, 5.377], [1.273, 3.81, 5.391], [1.271, 1.266, 5.412], [-1.255, 6.386, 5.415], [3.816, 6.386, 5.429], [3.834, 3.834, 5.418], [-1.265, 3.842, 5.436], [1.288, 7.728, 6.21], [1.276, 5.065, 6.254], [-3.835, 5.107, 6.305], [1.265, 2.54, 6.31], [-1.239, 7.646, 6.317], [3.803, 5.125, 6.342], [-1.309, 2.553, 6.36], [-1.238, 5.125, 6.361], [2.466, 7.662, 7.174], [0.088, 7.681, 7.183], [-2.507, 7.638, 7.193], [-2.539, 5.144, 7.203], [-0.03, 2.493, 7.222], [2.493, 5.107, 7.231], [5.064, 5.121, 7.238], [0.091, 5.148, 7.245], [2.093, 6.427, 8.012], [0.539, 6.441, 8.008], [0.005, 8.924, 8.072], [2.516, 3.804, 8.081], [-2.536, 6.356, 8.088], [0.008, 1.26, 8.161], [-2.6, 3.856, 8.19], [0.003, 3.863, 8.224], [1.332, 1.478, 8.805], [1.347, 3.481, 8.848], [-3.995, 4.039, 8.966], [-1.32, 3.707, 9.024], [-1.373, 8.507, 9.97], [1.486, 2.438, 10.059], [1.614, 7.095, 10.231], [0.746, 9.436, 10.43], [-1.454, 3.323, 10.5], [-0.497, 1.243, 10.57], [2.68, 5.257, 10.625], [-0.427, 6.394, 10.649], [-2.386, 5.478, 10.671], [0.536, 4.407, 10.853], [0.609, 9.414, 12.855], [-0.385, 1.277, 12.812], [-1.489, 3.287, 12.927], [2.684, 5.346, 12.932], [-2.465, 5.384, 12.856], [-0.402, 6.461, 12.959], [1.635, 7.397, 12.868], [-1.435, 8.427, 12.897], [1.652, 2.312, 13.016], [0.604, 4.32, 12.953], [0.617, 9.451, 15.207], [-0.411, 6.383, 15.242], [-1.433, 3.311, 15.219], [2.662, 5.363, 15.241], [1.634, 2.29, 15.217], [0.608, 4.352, 15.256], [-0.408, 1.264, 15.24], [-1.415, 8.442, 15.256], [-2.453, 5.351, 15.237], [1.638, 7.406, 15.244], [-1.429, 8.428, 17.574], [-2.451, 5.357, 17.572], [1.639, 7.404, 17.565], [0.616, 4.339, 17.572], [-0.407, 1.267, 17.572], [-1.427, 3.316, 17.548], [2.656, 5.364, 17.56], [1.637, 2.288, 17.554], [0.622, 9.451, 17.553], [-0.404, 6.388, 17.558]]}, "structure_relaxed_in_r2scan": {"lattice_angstrom": [[5.11, 5.11, 0.0], [-5.11, 5.11, 0.0], [2.976, 0.853, 30.937]], "species": ["C", "C", "C", "C", "Hf", "Hf", "Hf", "C", "Hf", "Hf", "Hf", "Hf", "Hf", "C", "C", "Hf", "C", "C", "C", "Hf", "B", "B", "B", "B", "N", "N", "N", "N", "N", "N", "N", "B", "B", "B", "B", "B", "B", "B", "B", "N", "N", "N", "N", "N", "N", "N", "N", "B", "B", "B", "B", "B", "B", "B", "B", "N", "N", "N", "N", "N", "N", "N", "N", "B", "B", "B", "B", "B", "B", "B", "B", "N", "N", "N", "N", "N", "N", "N", "N", "B", "B", "B", "B", "B", "B", "B", "B", "N", "N", "N", "N", "N", "N", "N", "N", "B", "B", "B", "B", "B", "B", "B", "B", "N", "N", "N", "N", "N", "N", "N", "N", "B", "B", "B", "B", "B", "B", "B", "B", "N", "N", "N", "N", "N", "N", "N", "N", "B", "B", "B", "B", "B", "B", "B", "B", "N", "N", "N", "N", "N", "N", "N", "N", "B", "B", "B", "B", "B", "B", "B", "B", "N", "N", "N", "N", "N", "N", "N", "N", "B", "B", "B", "B", "Hf", "C", "Hf", "C", "C", "Hf", "C", "C", "Hf", "Hf", "Hf", "C", "Hf", "Hf", "C", "Hf", "C", "C", "Hf", "C", "C", "C", "C", "C", "C", "Hf", "Hf", "Hf", "Hf", "Hf", "C", "C", "C", "C", "C", "Hf", "Hf", "Hf", "Hf", "Hf"], "cartesian_positions_angstrom": [[-1.294, 1.542, -10.988], [0.758, 7.671, -10.901], [-3.325, 5.635, -10.982], [2.801, 3.573, -10.963], [-2.311, 3.586, -11.055], [0.76, 2.57, -11.047], [-1.26, 6.654, -11.038], [-0.247, 4.605, -10.946], [-0.26, 9.715, -11.031], [1.771, 5.612, -11.035], [-1.351, 1.571, -8.836], [-3.264, 5.608, -8.804], [2.796, 3.548, -8.734], [-1.266, 6.654, -8.705], [-2.318, 3.596, -8.696], [-0.281, 4.583, -8.686], [-0.239, 9.798, -8.644], [0.74, 2.542, -8.6], [1.791, 5.562, -8.577], [0.798, 7.715, -8.625], [-1.272, 6.49, -7.184], [-0.047, 10.101, -7.158], [0.239, 2.53, -7.148], [2.312, 5.323, -7.111], [2.553, 3.978, -6.416], [-0.005, 1.238, -6.4], [-0.014, 3.743, -6.344], [-0.112, 6.393, -6.304], [-2.467, 6.26, -6.315], [2.543, 6.49, -6.292], [0.036, 8.976, -6.256], [1.317, 3.869, -5.486], [-3.726, 6.366, -5.495], [1.208, 6.449, -5.511], [3.791, 3.836, -5.473], [3.783, 6.402, -5.431], [-1.275, 6.345, -5.343], [-0.988, 3.806, -5.279], [1.003, 8.957, -5.229], [1.306, 2.55, -4.555], [1.264, 5.127, -4.532], [-1.285, 2.563, -4.528], [-3.8, 5.109, -4.524], [3.829, 5.124, -4.515], [1.257, 7.688, -4.514], [-1.305, 7.668, -4.503], [-1.26, 5.059, -4.491], [5.082, 5.122, -3.602], [0.038, 2.548, -3.614], [-2.566, 2.562, -3.608], [-2.544, 5.09, -3.597], [2.553, 2.559, -3.618], [2.547, 5.118, -3.63], [0.033, 5.107, -3.598], [-0.038, 7.666, -3.597], [0.0, 1.278, -2.71], [0.0, 3.832, -2.71], [-2.555, 3.832, -2.71], [-2.555, 6.387, -2.71], [2.555, 3.832, -2.71], [2.555, 6.387, -2.71], [0.0, 6.387, -2.71], [0.0, 8.942, -2.71], [-3.832, 3.832, -1.807], [1.278, 1.278, -1.807], [3.832, 6.387, -1.807], [-1.278, 3.832, -1.807], [-1.278, 6.387, -1.807], [3.832, 3.832, -1.807], [1.278, 3.832, -1.807], [1.278, 6.387, -1.807], [-3.832, 5.11, -0.903], [1.278, 2.555, -0.903], [-1.278, 2.555, -0.903], [-1.278, 5.11, -0.903], [-1.278, 7.665, -0.903], [3.832, 5.11, -0.903], [1.278, 5.11, -0.903], [1.278, 7.665, -0.903], [-2.555, 2.555, 0.0], [-2.555, 5.11, 0.0], [5.11, 5.11, 0.0], [0.0, 2.555, 0.0], [0.0, 5.11, 0.0], [0.0, 7.665, 0.0], [2.555, 2.555, 0.0], [2.555, 5.11, 0.0], [-2.555, 3.832, 0.903], [-2.555, 6.387, 0.903], [0.0, 1.278, 0.903], [0.0, 3.832, 0.903], [0.0, 6.387, 0.903], [0.0, 8.942, 0.903], [2.555, 3.832, 0.903], [2.555, 6.387, 0.903], [3.832, 6.387, 1.807], [-1.278, 3.832, 1.807], [-3.832, 3.832, 1.807], [1.278, 1.278, 1.807], [1.278, 3.832, 1.807], [1.278, 6.387, 1.807], [-1.278, 6.387, 1.807], [3.832, 3.832, 1.807], [-1.278, 2.555, 2.71], [-1.278, 5.11, 2.71], [-3.832, 5.11, 2.71], [1.278, 2.555, 2.71], [1.278, 5.11, 2.71], [1.278, 7.665, 2.71], [-1.278, 7.665, 2.71], [3.832, 5.11, 2.71], [5.103, 5.109, 3.617], [-0.006, 2.543, 3.619], [2.56, 7.666, 3.616], [-2.548, 5.108, 3.617], [2.56, 2.548, 3.619], [2.559, 5.103, 3.617], [-0.003, 5.1, 3.616], [-0.004, 7.669, 3.615], [0.002, 6.383, 4.504], [-0.012, 8.955, 4.512], [2.561, 6.384, 4.511], [-2.541, 3.842, 4.512], [2.562, 3.818, 4.512], [-0.005, 3.811, 4.511], [-2.549, 6.381, 4.52], [-0.008, 1.27, 4.526], [-3.832, 3.862, 5.391], [1.28, 6.38, 5.391], [1.278, 3.808, 5.405], [1.275, 1.276, 5.43], [-1.262, 6.38, 5.426], [3.821, 6.375, 5.444], [3.83, 3.84, 5.446], [-1.271, 3.834, 5.44], [1.282, 7.723, 6.227], [1.273, 5.053, 6.263], [-3.833, 5.113, 6.318], [1.269, 2.545, 6.321], [-1.242, 7.645, 6.324], [3.81, 5.131, 6.373], [-1.307, 2.543, 6.367], [-1.258, 5.111, 6.355], [2.451, 7.633, 7.202], [0.083, 7.661, 7.204], [-2.489, 7.646, 7.222], [-2.543, 5.141, 7.228], [-0.033, 2.504, 7.241], [2.473, 5.12, 7.254], [5.078, 5.12, 7.276], [0.074, 5.154, 7.226], [2.047, 6.42, 8.034], [0.48, 6.402, 7.985], [0.017, 8.924, 8.106], [2.518, 3.808, 8.09], [-2.529, 6.354, 8.117], [0.018, 1.28, 8.184], [-2.584, 3.845, 8.21], [-0.013, 3.845, 8.224], [1.338, 1.51, 8.808], [1.348, 3.495, 8.849], [-3.953, 4.026, 8.959], [-1.309, 3.708, 9.034], [-1.338, 8.582, 9.952], [1.528, 2.484, 10.08], [1.7, 7.345, 10.68], [0.785, 9.511, 10.424], [-1.386, 3.431, 10.538], [-0.439, 1.315, 10.617], [2.724, 5.386, 10.656], [-0.362, 6.49, 10.666], [-2.335, 5.57, 10.677], [0.604, 4.524, 10.84], [0.663, 9.534, 12.94], [-0.342, 1.361, 12.858], [-1.388, 3.402, 12.986], [2.742, 5.414, 12.99], [-2.412, 5.487, 12.879], [-0.382, 6.539, 13.007], [1.688, 7.511, 12.885], [-1.38, 8.515, 12.952], [1.698, 2.404, 13.056], [0.672, 4.416, 12.964], [0.673, 9.548, 15.249], [-0.347, 6.479, 15.272], [-1.379, 3.416, 15.261], [2.716, 5.463, 15.275], [1.687, 2.388, 15.252], [0.661, 4.448, 15.3], [-0.355, 1.364, 15.3], [-1.365, 8.535, 15.314], [-2.4, 5.451, 15.303], [1.694, 7.504, 15.291], [-1.372, 8.524, 17.611], [-2.396, 5.459, 17.612], [1.698, 7.503, 17.612], [0.666, 4.436, 17.618], [-0.351, 1.372, 17.618], [-1.375, 3.415, 17.596], [2.713, 5.464, 17.598], [1.689, 2.391, 17.596], [0.677, 9.548, 17.598], [-0.349, 6.481, 17.605]]}}], "notes_on_the_results": {"notes": ["the search could add or remove atoms at the chemical potentials given, as if from a reservoir, and the interface energy includes what that gained; had the two crystals been their only source, with pure elements left over, the same cells would give 4.94 J/m², or less if those elements reacted in turn"]}, "run_times": ["structure search with the learned potential PET-MAD (203 atoms): 1,194 s on 16 vCPUs (AMD EPYC).", "r²SCAN relaxation in our DFT code (203 atoms): 392 s on 16 vCPUs (AMD EPYC).", "r²SCAN single point in our DFT code (203 atoms): 748 s on 16 vCPUs (AMD EPYC)."]}